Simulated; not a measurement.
{"formula": "SrRhO2", "space_group": "Cmcm", "property": "optical response and colour of a metal", "method": {"name": "r²SCAN", "program": "dft", "known_error": "In our tests on 21 metals, its reflectance near 633 nm missed the measured one by 4 percentage points in the median, but by 19 to 28 in copper, TiN and AuAl₂, and in an earlier test by 38 in VN."}, "notes": ["The spectrum is that of independent particles, without local fields or spin–orbit coupling. The free electrons' damping isn't calculated, but taken as 0.1 eV. The transitions between bands are smeared by 0.1 eV, and their lifetimes, which would smooth peaks and dips, are left out.", "The lowest plasmon is taken as the first energy at which ε₁ rises through zero with an ε₂ under 2, or under 5 if that zero is sharp. The strongest peak of energy loss can lie far higher.", "The remaining notes are on the crystal's structure and ground state.", "Without a U, r²SCAN can turn an insulating oxide or halide with moments into a metal.", "r²SCAN can give a metal moments that are too large, or that the real one lacks, and can choose the wrong order."], "caution": "Some of these results are doubtful; see the notes after them.", "values": {"unscreened_plasma_energy_of_free_electrons_eV": 3.07, "least_unscreened_plasma_energy_over_polarisations_eV": 0.45, "polarisation_of_plasmon_and_onset": "along c", "lowest_plasmon_eV": 2.42, "interband_onset_eV": null, "width_of_clear_window_above_plasmon_eV": 0.42, "reflectance_percent": {"450 nm": 15, "550 nm": 27, "633 nm": 33, "650 nm": 33}, "permittivity_at_633_nm": {"ε1": 2.6, "ε2": 1.0}, "dip_in_reflectance": {"wavelength_nm": 480, "reflectance_percent": 13}, "interband_ε2": {"0.5 eV": 0.72, "0.75 eV": 1.1, "1 eV": 1.4, "1.25 eV": 1.7, "1.5 eV": 1.8, "2 eV": 0.86, "3 eV": 1.8, "5 eV": 3.3}, "colour_CIELAB": {"L*": 58, "a*": 6, "b*": 21, "C*": 22}, "sunlight_absorbed_by_an_opaque_piece_percent": 69, "daylight_through_a_10_nm_film_percent": 81, "width_of_hyperbolic_range_eV": 1.94, "absorption_of_a_small_sphere_in_water_um2_per_um3": {"400 to 700 nm": 13, "700 to 1350 nm": 5.1}, "mean_interband_ε2_from_800_to_2500_nm": 1.4}, "structure": {"cell": {"a": 5.582, "b": 8.685, "c": 4.989}, "sites": [["Sr", "4c", 0, 0.3492, 0.25], ["Rh", "4a", 0, 0, 0], ["O", "8g", 0.2391, 0.0984, 0.25]], "relaxed_in": "r²SCAN", "starting_structure": "a calculated one from the Alexandria database"}, "ground_state": {"method": "r²SCAN", "program": "dft", "energy_above_hull_meV_per_atom": 80, "magnetic_order": "ferromagnetic", "kind_of_order_is_decided_in_this_method": false}, "notes_on_the_results": {"notes": ["A reflectance is a flat surface's at normal incidence, and the colour is that of its mirror reflection in daylight. They and ε are means over polarisations. The film is free-standing, and the sunlight is AM1.5G. The sphere is far smaller than the wavelength, and a value for a range is a mean over photon energy. The dip is the lowest clear local minimum from 390 to 750 nm, and its place is only rough.", "The crystal is so anisotropic that the film is calculated from the whole tensor of ε, and not from its mean. The film's value is the daylight that passes through flat grains which are much wider than the wavelength, averaged over all their orientations, for unpolarised light that falls face on. A single crystal 10 nm thick would pass 69 to 88%, depending on its orientation. A film whose grains are far smaller than its thickness would pass 80%, by Bruggeman's effective medium. We haven't tested either model of the grains against a measured film, and grains of a size between them can give a value outside both.", "The free electrons' plasma energy is 3.07 eV (0.7 along a, 0.4 along b and 5.3 along c). The plasmon is given for light polarised along c, where the crystal conducts best. With the transitions between bands, the lowest plasmon lies at 2.42 eV, where that polarisation's ε₁ rises through zero and ε₂, with the free electrons' part, is 0.82. By axis, the lowest plasmons are: none under 8 eV (a zero at 0.29 eV is too damped) along a, 7.63 eV (a zero at 0.16 eV is too damped) along b and 2.42 eV along c.", "Up to 8 eV, the mean ε₂ of the transitions between bands has local peaks of 2.0 at 1.4 eV, 3.6 at 3.4 eV and 5.9 at 6.2 eV. For light polarised along c, the ε₂ of the transitions between bands is already over 1 at 0.3 eV, the lowest energy that is looked at, so no onset is given. But it falls under 1 higher up. Counting only energies below 5 eV, it stays there longest from 2.28 eV, and that stretch ends at 2.85 eV. It stays under 1 from the plasmon up to 2.85 eV, which is a clear window of 0.42 eV.", "At 633 nm, by axis, ε is 6.3 + 0.52i along a, 5.2 + 0.31i along b and −3.7 + 2.2i along c. Depending on the polarisation, it reflects 19% along a, 15% along b and 65% along c, a contrast of 50 points.", "Between 0.5 and 5 eV, a small sphere of it in water absorbs with its most prominent peak at 2.03 eV, where its cross-section for each volume is 35 μm² per μm³ and ε is −3.0 + 2.0i for the polarisation that absorbs most. The sphere's plasmon needs ε₁ near −3.5 and a small ε₂.", "From 0.3 eV, the lowest energy that is looked at, to 2.24 eV the crystal is hyperbolic: ε₁ is negative for one polarisation and positive for another, and in both larger in size than ε₂. The loss matters least at 0.66 eV, where ε is 4.8 + 0.43i along a, 4.6 + 0.60i along b and −57 + 11i along c. Its upper end is set by the negative ε₁, and just beyond it ε is −1.3 + 1.3i along c.", "These are the figures of the magnetic order that is given, and can change much with that order. The plasma energy and colour can be far off if the moments are false. Its free electrons move almost only along one direction. Such a metal often opens a gap by a Peierls distortion, which needs a larger cell or less symmetry than the relaxation allows.", "The remaining notes are on the crystal's structure and ground state.", "The magnetic order is undecided, since the lowest states are too close to rank with confidence."]}, "run_times": {"this_property": ["r²SCAN single point with independent-particle optics (8 atoms, 672 k-points, 336-point k-mesh for the optics, 98 bands, k·p interpolation between the k-points, spin-polarised): 44 s on 16 vCPUs (AMD EPYC)."]}}